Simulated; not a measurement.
{"formula": "SrZn2F6", "space_group": "C2/m", "property": "lattice thermal conductivity", "of": {"temperature_K": 300}, "method": {"name": "harmonic phonons by finite displacements in r²SCAN", "program": "Our DFT code for the forces and phonopy 4.13 for the interpolation, with our own scripts for the force constants and sums", "known_error": "In our tests of r²SCAN, 11 of 136 crystals with a measured structure had an imaginary mode, and in 7 crystals whose lowest mode was at 20i to 73i cm⁻¹, VASP's lay within 9 cm⁻¹ of it."}, "notes": ["Wavevectors q are in the reciprocal axes of the conventional cell.", "The remaining notes are on the crystal's structure and ground state.", "The gap of a halide in r²SCAN is typically 25 to 35% too narrow, by our tests."], "caution": "The crystal's structure or ground state is in some doubt; see the notes after the results.", "values": {"conductivity_W_per_m_K": null}, "structure": {"cell": {"a": 10.188, "b": 4.01, "c": 7.389, "beta": 119.24}, "sites": [["Sr", "2a", 0, 0, 0], ["Zn", "4i", 0.1731, 0, 0.5931], ["F", "4i", 0.0175, 0, 0.6844], ["F", "4i", 0.2855, 0, 0.4154], ["F", "4i", 0.3422, 0, 0.877]], "relaxed_in": "r²SCAN", "starting_structure": "a calculated one from the Alexandria database"}, "ground_state": {"method": "r²SCAN", "program": "our DFT code", "energy_above_hull_meV_per_atom": 28, "magnetic_order": "none"}, "notes_on_the_results": {"notes": ["No conductivity was calculated, since the Boltzmann equation needs every phonon to be real.", "There are imaginary modes at 2 of the 6 wavevectors that were calculated. The lowest calculated mode is 26i cm⁻¹ at q = (1/2, 1/2, 0). It has 53% of its kinetic energy on Sr and 44% on F. So the crystal would distort at 0 K, unless zero-point motion prevents it. Heat can make such a structure stable, which harmonic phonons can't show.", "The remaining notes are on the crystal's structure and ground state.", "Another structure of this formula, one from Alexandria in space group P-31m, lies 16 meV per atom below the crystal."]}, "run_times": {"this_property": ["Our DFT code, r²SCAN single point, 81 runs: from 10 s (9 atoms, 96 k-points) to 22 s (18 atoms, 48 k-points) on 4 vCPUs (AMD EPYC), summing to 24 min.", "Our DFT code, r²SCAN DFPT permittivity and Born charges with their ground state (9 atoms, 72 k-points, further k-points of its own for the field's response): 9 s on 16 vCPUs (AMD EPYC).", "phonopy, phonon spectrum and thermal properties from given force constants (9 atoms): 3 s on 4 vCPUs (AMD EPYC).", "phonopy, phonon density of states from given force constants (9 atoms): 2 s on 4 vCPUs (AMD EPYC).", "Together these used 99 vCPU-minutes."]}}